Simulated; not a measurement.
{"formula": "LiPd2Tl", "space_group": "I4/mmm", "property": "Seebeck coefficient against doping and temperature", "of": {"carriers": "electrons"}, "method": {"name": "Boltzmann equation at a constant relaxation time, on r²SCAN's bands with spin–orbit coupling", "program": "The DFT code and BoltzTraP2 26.3.1", "known_error": "In our tests on six undoped semimetals at 300 K, it had the wrong sign in four, and missed the measured coefficients by 9 to 177 μV/K. In later tests with the DFT code on ScAs and WSi₂, whose bands overlap by over 1 eV, it had the right signs, and missed their small coefficients by up to 7 μV/K. Our only test on a doped crystal whose bands overlap by over 0.1 eV in r²SCAN was Cu₃SbSe₄, which is really a semiconductor, and there it missed measured coefficients by up to 340 μV/K."}, "notes": ["Each mass is that of one parabolic band with as many electrons and the same conductivity or Seebeck coefficient. Those are of the electrons alone, and count the undoped crystal's own among them.", "The values without an axis are for grains of all orientations side by side.", "While one sign of carrier conducts, the coefficient depends on how the relaxation time changes with energy, and not on its length. The second set of values has scattering in proportion to the density of states, which in doped crystals missed measurements by more, nearly always falling short, and sometimes had the wrong sign. Among undoped semimetals it had the measured sign in CoSi, NbP, NbAs, TaAs and ScAs, but on r²SCAN's bands not in Fe₂VAl.", "Doping only moves the Fermi level in the static crystal's bands, which is crude at 10²¹ per cm³. Phonon drag and polarons are left out, and whether the crystal can be so doped or so heated isn't calculated."], "caution": "Some of these results are doubtful; see the notes after them.", "structure": {"cell": {"a": 4.153, "c": 7.486}, "sites": [["Li", "2a", 0, 0, 0], ["Pd", "4d", 0, 0.5, 0.25], ["Tl", "2b", 0, 0, 0.5]], "relaxed_in": "r²SCAN", "starting_structure": "a calculated one from the Materials Project"}, "values": {"seebeck_coefficient_microvolt_per_K": null}, "ground_state": {"method": "r²SCAN", "program": "dft", "energy_above_hull_meV_per_atom": 0, "magnetic_order": "none"}, "notes_on_the_results": {"notes": ["The interpolation misses further points by about 15 meV and puts a band edge 48 meV beyond every calculated level, which is more than our check allows. So the figures are only a guide, and aren't counted as this crystal's values.", "The undoped crystal's own electrons and holes change the coefficient by 10 μV/K or more up to 10²¹ per cm³ at 300 K, up to 10²¹ at 600 K and up to 10²¹ at 900 K, and the second set's often at heavier doping and lower temperature too. Those values hang on the overlap, and on giving electrons and holes the same relaxation time.", "The bands have an overlap of 4.04 eV, against an overlap of 4.25 eV without spin–orbit coupling. A narrow gap or an overlap can change much with the method, and these results with it.", "Within 0.3 eV of their bottom, the conduction bands have minima at a point near k = (0.3, 0, 1) (4 valleys) and at a point near k = (0.65, 0.35, 0) (4 valleys, 0.16 eV higher). Here k is in the reciprocal axes of the conventional cell. Valleys with a barrier of under 15 meV between them count as one.", "BoltzTraP2 interpolated the bands from 839 k-points that symmetry leaves distinct, and misses further points in and around the overlap by about 15 meV.", "If the real crystal has a gap, even HSE06 may leave it too narrow or closed, since the structure was relaxed without one, which can move the bonds that set it.", "The undoped values hang on the overlap, and the coefficient above all on the assumption that electrons and holes have the same relaxation time.", "The highest power factor is sought among the dopings of 10¹⁷ to 10²¹ per cm³ that give the coefficient the carriers' own sign, and leave the Fermi level within 0.5 eV of the overlap. At 300, 600 and 900 K it is still rising at one of those limits. At 300, 600 and 900 K its coefficient is under 100 μV/K in size, so the carriers' own conduction of heat would leave a poor thermoelectric.", "The remaining notes are on the crystal's structure and ground state.", "Learned potentials relaxed some other structures of this formula and put them higher, and DFT didn't calculate them, so one may still be lower."]}, "run_times": {"this_property": ["r²SCAN+SOC single point with band energies, 4 runs (4 atoms, 800 k-points): from 7 s (bands at 66 k-points) to 13 s (bands at 284 k-points) on 16 vCPUs (AMD EPYC), summing to 44 s.", "BoltzTraP2, band interpolation and Boltzmann transport (4 atoms, 10 bands, 839 irreducible k-points): 43 s on 4 vCPUs (AMD EPYC).", "BoltzTraP2, band interpolation and search for valleys (4 atoms, 10 bands, 839 irreducible k-points): 32 s on 4 vCPUs (Intel Xeon).", "Together these used 17 vCPU-minutes."]}}